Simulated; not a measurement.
{"film": "amorphous In–Ga–Zn oxide (In:Ga:Zn = 2:1:3)", "defect": "one added H", "method": "Plane-wave PAW DFT in VASP 6.6.1, with the potentials In_d, Ga_d_GW, Zn, O and H, at 450 eV, in a periodic amorphous cell of about 72 metal atoms, made self-consistent at the one k-point (¼, ¼, ¼). Each run begins with a rough one in PBEsol, which in a charged cell gives a BRMIX warning, as it starts from neutral atoms. Every run is a single point at a structure that r²SCAN relaxed in our DFT code, in a cell that a learned potential had quenched. A defect's structure is a minimum from a search about one site. It needn't be the lowest there, nor its charge the stable one. The cell has one defect for about 100 O, and a uniform background cancels any charge. Its O are matched to the perfect film's by the least movement, which also names any vacant site, and a distance from the defect is from the nearest of that site and its H. r²SCAN and LAK are meta-GGAs, and HSE06 is a screened hybrid. A quadrupole coupling, as NMR sees it, is C_Q = eQV_zz/h, where V_zz is the largest principal value in size of the electric field gradient at the nucleus, with the atoms at rest and no spin. η is that tensor's asymmetry, from 0 to 1, and near 1 the sign of C_Q means little. Q is 2.85783 for ²H, −25.58 for ¹⁷O, 772 for ¹¹⁵In, 107 for ⁷¹Ga and 122 for ⁶⁷Zn, in mb (Pyykkö, Mol. Phys. 116, 1328, 2018), the last good to 8%. The cores are frozen, so their polarisation is left out. The atoms described are any H, any hydroxyl's O, the nearest metal to any H on metal and, where electrons are trapped, the nearby metal or pair of metals whose spheres gain most s electrons in r²SCAN. Beside an H, those must also match the metals that hold the electrons in our DFT code. If that leaves no O or no metal, the most changed one is added, which is that within 4 Å whose 1s level the defect moves most, up or down. In, Ga and Zn count as bonded to O within 2.65, 2.35 and 2.5 Å, and to H within 2.45, 2.2 and 2.25, and H to O within 1.3.", "film's_making": "The film is modelled by 7 cubic, periodic and stoichiometric cells of 162 atoms, with no surface and no hydrogen of their own. A learned potential cooled each from a melt, at 10 K/ps from 1,900 to 700 K, at no pressure. 3 more of this film's cells were dropped for beginning to crystallise. r²SCAN relaxed the cells to zero pressure, though a cube keeps a shear stress of about 1 GPa, and aged them: it put a vacancy (neutral, and +2) or a proton at each O, or a hydride beside each metal atom, relaxed, undid that and relaxed again, and kept any form that was over 0.04 eV lower with no O–O or metal–metal bond. A wider search can still find lower ones. A sputtered or ALD film isn't made so, and its structure may differ.", "known_errors": "Against PySCF's r²SCAN with all electrons in 11 small molecules, the gradients at In, Ga and Zn were on average 10 to 12% too small with the usual potentials, and 2 to 4% with semicore ones, which free the next s and p shells. With either they were about 4% too small at O, and 3% too large at H. In four cells of amorphous InGaZnO₄, semicore potentials raised In's by 10%, Ga's by 9% and Zn's by 4%. No value here is corrected for that. In five defects' cells with the usual potentials, a cutoff of 600 eV or four k-points moved an element's in r²SCAN by under 1% on average. No larger cell was tried, and no second code has repeated a film.", "lab_check": "Against seven measured couplings of Zn, Ga and O in crystalline oxides and hydroxides, r²SCAN's median miss was 20%, which misses our bar of 15%, LAK's 20% and HSE06's 18%. r²SCAN's were 20 to 26% too small at three Ga, 43% at the one Zn, and up to 17% too large at three O. With semicore potentials, which we tried afterwards, its median miss was 18%. We found none at In or H, or in a film.", "series": "Quadrupole couplings: added H atoms in amorphous In–Ga–Zn oxide (In:Ga:Zn = 2:1:3)", "cell": {"name": "cell 3, site 151", "atoms_with_no_defect": "In24 Ga12 Zn36 O90", "side_Å": 12.69, "film's_density_g/cm³": 6.06}, "charge": "+1", "hydrogen_is": "a hydroxyl", "atoms_within_4_Å_of_the_defect_or_described_below,_by_their_numbers_in_this_cell,_xyz_in_Å": "H 162: 0.00 0.00 0.00; O 115: -0.60 0.01 0.78; O 79: 0.88 -0.13 -1.61; Zn 48: -0.91 2.06 0.65; Ga 31: -1.09 -2.24 0.27; Ga 28: 0.42 0.20 2.52; O 148: 0.70 -2.53 0.26; In 16: 2.29 -1.23 -0.51; O 85: -1.98 -1.43 -1.09; O 151: 2.35 0.14 1.35; O 99: -0.14 2.60 -1.16; In 15: -0.88 -0.65 -2.67; O 86: 0.41 2.06 2.07; Zn 60: 1.40 1.65 -2.17; Zn 43: -3.28 -0.20 -0.45; O 147: 0.65 -1.69 3.00; In 12: 2.47 2.26 1.31; O 72: -2.03 -2.56 1.80; Zn 70: -1.80 2.43 -2.25; O 141: 2.91 2.21 -1.00; O 84: -1.28 0.10 3.58; Ga 25: 1.50 -2.97 1.90; O 107: -3.31 1.35 -1.62", "nuclei": [{"nucleus": "²H of atom 162", "is": "a hydroxyl's H", "neighbours_(and_how_many_O_each_metal_has)": "nearest O at 0.987 and 1.84 Å; its O has Ga at 2.02 Å (6 O), Zn at 2.08 Å (4 O)", "C_Q_MHz": {"r²SCAN": 0.226, "LAK": 0.224, "HSE06": 0.227}, "η": {"r²SCAN": 0.03, "LAK": 0.03, "HSE06": 0.03}}, {"nucleus": "¹⁷O of atom 115", "is": "a hydroxyl's O", "neighbours_(and_how_many_O_each_metal_has)": "Ga at 2.02 Å (6 O), Zn at 2.08 Å (4 O); H at 0.987 Å", "from_the_defect_Å": 0.99, "in_the_perfect_film": "Ga at 1.88 Å (4 O), Ga at 1.90 Å (5 O), Zn at 1.96 Å (4 O)", "moved_from_there_Å": 0.16, "in_the_perfect_film_in_r²SCAN": {"C_Q_MHz": 5.02, "η": 0.32}, "C_Q_MHz": {"r²SCAN": -4.87, "LAK": -5.22, "HSE06": -4.9}, "η": {"r²SCAN": 0.52, "LAK": 0.48, "HSE06": 0.5}}, {"nucleus": "⁷¹Ga of atom 31", "is": "the most changed metal within 4 Å", "neighbours": "O at 1.81, 1.82, 1.83 and 2.00 Å; nearest metal In at 2.96 Å", "from_the_defect_Å": 2.51, "in_the_perfect_film": "O at 1.83, 1.83, 1.85 and 1.88 Å; nearest metal Zn at 2.94 Å", "moved_from_there_Å": 0.48, "in_the_perfect_film_in_r²SCAN": {"C_Q_MHz": 12.6, "η": 0.45}, "C_Q_MHz": {"r²SCAN": 26.9, "LAK": 27.4, "HSE06": 27.9}, "η": {"r²SCAN": 0.27, "LAK": 0.26, "HSE06": 0.26}}], "other_atoms_within_4_Å": {"columns": "the atom (and its neighbours), its distance from the defect in Å, C_Q in MHz in the perfect film in r²SCAN, the same here in r²SCAN, LAK and HSE06, and η here in r²SCAN", "rows": ["O 79 (In2Zn) 1.84 4.95 -4.04 -3.75 -4.31 0.99", "Zn 48 (4 O) 2.34 -17.4 21.4 21.9 21.8 0.85", "Ga 28 (6 O, was 5 O) 2.56 22.1 -15.8 -16.1 -16.3 0.96", "O 148 (InGa2) 2.64 3.68 4.28 4.07 4.43 0.24", "In 16 (6 O) 2.65 196 213 212 224 0.23", "O 85 (InGaZn) 2.68 3.37 4.06 3.80 4.22 0.21", "O 151 (In3Ga, was In3) 2.71 2.31 1.62 1.49 1.76 0.67", "O 99 (GaZn3) 2.85 -2.87 -2.83 -2.74 -2.94 0.82", "In 15 (5 O) 2.88 102 89 89 96 0.19", "O 86 (In2GaZn) 2.95 1.09 0.96 0.97 0.96 0.31", "Zn 60 (4 O) 3.07 12.7 14.5 14.7 14.7 0.00", "Zn 43 (4 O) 3.32 18.6 19.7 20.1 20.3 0.90", "O 147 (InGa2Zn) 3.51 -1.83 -1.81 -1.71 -1.91 0.48", "In 12 (6 O) 3.60 190 -179 -177 -189 0.92", "O 72 (In2Ga) 3.73 4.19 4.12 3.76 4.41 0.66", "Zn 70 (4 O) 3.77 21.4 20.9 21.2 20.9 0.16", "O 141 (In3Zn) 3.79 2.19 2.20 2.06 2.30 0.06", "O 84 (InGaZn2) 3.80 2.44 2.42 2.27 2.55 0.70", "Ga 25 (4 O) 3.83 -21.9 -22.1 -22.2 -23.0 0.87", "O 107 (InZn3) 3.92 1.02 0.99 0.90 1.08 0.69"]}, "run_times": ["r²SCAN ground state, with core levels and field gradients, in VASP, 2 runs (162 to 163 atoms): 609 to 637 s each on 16 vCPUs (Intel Xeon).", "LAK ground state, with core levels and field gradients, in VASP (163 atoms): 643 s on 16 vCPUs (Intel Xeon).", "HSE06 ground state, with core levels and field gradients, in VASP (163 atoms): 2,704 s on 16 vCPUs (AMD EPYC)."]}